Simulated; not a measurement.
{"formula": "Sc2Mo3O12", "space_group": "Pbcn", "property": "pair of antisites", "of": {"defect": "Mo and Sc on each other's sites", "charge": 0}, "method": {"name": "r²SCAN supercell, relaxed in a fixed cell", "program": "dft", "known_error": "It wasn't checked against measurement; in our tests larger cells changed it by up to 0.52 eV, and may change it by more where the two atoms aren't neighbours or leave their sites."}, "notes": ["Two nearby atoms of unlike elements, from among Mo and Sc, were exchanged in a supercell of 136 atoms that repeats every 13.6 Å, and all atoms were relaxed in the fixed cell.", "Only the neutral defect was calculated, though in a crystal with a gap a charged one may cost less.", "An element's sites are numbered in the order in which the structure lists them.", "The remaining notes are on the crystal's structure and ground state.", "In a wide-gap oxide of Ti, V, Nb, Ta, Mo or W, the gap in r²SCAN is typically 0 to 15% below the measured edge of absorption, by our tests."], "values": {"energy_to_exchange_two_nearby_atoms_eV": 4.67}, "structure": {"cell": {"a": 13.296, "b": 9.591, "c": 9.686}, "sites": [["Sc", "8d", 0.119, 0.2492, 0.0349], ["Mo", "4c", 0, 0.9753, 0.25], ["Mo", "8d", 0.1447, 0.3968, 0.3804], ["O", "8d", 0.0275, 0.3231, 0.4225], ["O", "8d", 0.0592, 0.13, 0.8749], ["O", "8d", 0.0909, 0.0824, 0.1706], ["O", "8d", 0.1402, 0.4216, 0.9074], ["O", "8d", 0.1709, 0.3638, 0.2049], ["O", "8d", 0.2386, 0.3226, 0.4859]], "relaxed_in": "r²SCAN", "starting_structure": "a calculated one from the Materials Project"}, "ground_state": {"method": "r²SCAN", "program": "dft", "energy_above_hull_meV_per_atom": 0, "magnetic_order": "none"}, "notes_on_the_results": {"notes": ["The cheapest pair is Mo2–Sc (3.65 Å), whose exchange takes 4.67 eV.", "The mean distance to the atoms that were nearest to each site goes from 1.76 to 2.01 Å with Sc on Mo2's site (4 O, which end at 1.87 to 2.15 Å) and from 2.09 to 1.93 Å with Mo on Sc's site (6 O, which end at 1.75 to 2.10 Å). The distances that shorten by 0.4 Å or more, to under 3.6 Å, are 1 Mo–O from 3.75 to 2.00 Å, 1 Mo–Sc from 3.71 to 3.12 Å, 1 Mo–O from 4.01 to 3.46 Å, 1 O–O from 2.94 to 2.52 Å, 1 O–O from 3.46 to 2.57 Å, 1 O–O from 4.39 to 3.01 Å and 2 more, which may include new bonds. In all, 2 O move by 0.8 to 1.3 Å.", "The crystal's gap in r²SCAN is 4.05 eV, and the swap leaves 8.0 electrons in it, about 0.7 eV above the valence band (from 0.5 to 1.0 eV in this cell), and 4.0 empty states in it, about 2.9 eV above the valence band, and 2.0 empty states in it, about 3.5 eV above the valence band.", "A learned potential (PET-OMat) gave DFT its first guesses, and found no other low minimum by pushing the atoms around this pair, leaving aside any in which it goes back. Also relaxed: Mo1–Sc (3.71 Å), 0.08 eV higher; Mo2–Sc (3.87 Å), 0.66 eV higher; Mo2–Sc (3.73 Å), 0.68 eV higher; Mo1–Sc (3.84 Å), 0.73 eV higher; Mo2–Sc (3.75 Å), 0.82 eV higher."]}, "run_times": {"this_property": ["The learned potential PET-OMat, relaxations of a supercell with an antisite pair (136 atoms, 6 defect positions): 7.9 min on 16 vCPUs (AMD EPYC).", "r²SCAN relaxation in a fixed cell, 7 runs (136 atoms, 4 k-points): from 99 s (8 steps) to 3.8 min (14 steps) on 16 vCPUs (AMD EPYC), summing to 16 min.", "r²SCAN single point, 14 runs (136 atoms): from 80 s (9 k-points) to 1.8 min (4 k-points, spin-polarised) on 16 vCPUs (AMD EPYC), summing to 22 min.", "r²SCAN single point, 2 runs (68 atoms): 30 s (8 k-points) and 5.8 min (18 k-points) on 4 vCPUs.", "Together these used 13 vCPU-hours.", "Its runs, timed or not, include those on the perfect crystal."]}}